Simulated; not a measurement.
{"formula": "PbPa2NpO8", "space_group": "I-4m2", "property": "magnetic ground state among collinear orders", "method": {"name": "r²SCAN", "program": "dft", "known_error": "On compounds of Ce, Yb and the actinides in our tests, it told rightly whether a magnet has a net moment or is an antiferromagnet in 29 of 41, and gave moments to 30 of 43 that have no magnetic order."}, "notes": ["The moments are spins alone, and a site's is that within a sphere whose radius is about 0.4 of its atom's shortest bond.", "The values with spin–orbit coupling rest on a further run, with no atom moved and the spins started along c. All the others leave it out. A small change in an actinide's spin doesn't show that the coupling matters little.", "Few compounds of Pa have been made, so a missing competing phase is likelier than usual.", "A partly filled 5f shell has several states in r²SCAN, and a calculation can end in one that is up to 0.1 eV per atom above the lowest, with another gap and another ranking of the magnetic orders.", "The moments on neptunium are the spins alone, without the orbital moment, which opposes the spin and is usually as large or larger. The real moments on neptunium, and their order, may be quite different, or they may vanish.", "r²SCAN puts the filled 5f levels of neptunium too high and the empty ones too low, so the real gap may be much wider than r²SCAN's, as it was by 1.5 to 2 eV in our tests of three dioxides."], "caution": "Some of these results are doubtful; see the notes after them.", "structure": {"cell": {"a": 5.496, "c": 10.858}, "sites": [["Pb", "2a", 0, 0, 0], ["Pa", "2b", 0, 0, 0.5], ["Pa", "2c", 0, 0.5, 0.25], ["Np", "2d", 0, 0.5, 0.75], ["O", "16j", 0.2302, 0.2378, 0.3694]], "relaxed_in": "r²SCAN", "starting_structure": "a calculated one from the Alexandria database"}, "values": {"magnetic_order": "ferromagnetic", "kind_of_order_is_decided_in_this_method": false, "net_moment_μB_per_formula_unit": 3.0, "magnetisation_T": 0.21, "site_moments_μB": {"Np": 2.67}, "with_spin_orbit": {"sizes_of_spin_moments_μB": {"Np": 2.53}, "net_spin_moment_μB_per_formula_unit": 2.86}, "without_it_on_the_same_k_points": {"sizes_of_spin_moments_μB": {"Np": 2.67}, "net_spin_moment_μB_per_formula_unit": 3.0}, "list_of_orders": [{"order": "spins opposed in all of the Np–Np pairs at 5.50 Å and half at 6.68 Å", "energy_meV_per_magnetic_atom": -0.1}, {"order": "parallel spins", "energy_meV_per_magnetic_atom": 0}, {"order": "spins opposed in half of the Np–Np pairs at 5.50 Å and half at 6.68 Å", "energy_meV_per_magnetic_atom": 0.1}, {"order": "spins opposed in none of the Np–Np pairs at 5.50 Å and all at 6.68 Å", "energy_meV_per_magnetic_atom": 0.2}]}, "ground_state": {"method": "r²SCAN", "program": "dft", "energy_above_hull_meV_per_atom": 29}, "notes_on_the_results": {"notes": ["By their coarse meshes of k-points, the list's energies can be several meV off.", "The lowest orders that were compared lie within 1 meV per magnetic atom of each other, so in this method the crystal would order only below about 10 K, if at all, unless other pairs of spins couple more strongly.", "The magnetic order is undecided, since the lowest states are too close to rank with confidence. One of them has opposed spins and no net moment, and the values are for another.", "No state is clearly lower than this one, of those found from five collinear starts. The list's distances and energies, per Np, are from rougher runs with fewer k-points, on the structure relaxed from parallel spins. With the full k-points, and relaxed only where that promised a gain, the best other state lies 0.1 meV per Np lower. That is so slight that parallel spins are shown by convention. The gap depends on the order: in r²SCAN and on the same k-points, another state, with opposed spins and no net moment, has a gap that is 0.16 eV wider. The list leaves out the state without moments, which lies at +2586."]}}